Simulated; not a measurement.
{"formula": "Fr2KCmF6", "space_group": "I4/m", "property": "refractive index and optical absorption", "method": {"name": "r²SCAN by independent particles, moved to HSE06's gap, without excitons, local fields, phonons or spin–orbit coupling", "program": "dft", "known_error": "We have no test on magnets, and in our tests on 54 other crystals with direct gaps over 1.2 eV, it missed the refractive index measured below the gap by 3% on average."}, "notes": ["In a magnet one shift for all transitions is crude, and those within an ion's own shell, which colour many such crystals, are missing. If p, d or f levels of Cm form a band edge, spin–orbit coupling mixes them, which can brighten a weak or forbidden transition, though not one that parity forbids. r²SCAN misplaces the f levels of Cm, so the transitions from or to them are unreliable.", "Spin–orbit coupling, which is left out, narrows the band gap by an estimated 0.78 eV, and may move the onsets by as much.", "The onsets share the error of HSE06's gap. We have no test on such magnets, and in our tests on four magnetic dioxides of actinides HSE06 missed the measured gap by 0.3 eV on average.", "The remaining notes are on the crystal's structure and ground state.", "Nearly all the compounds of Cm and Fr from which the hull is built are copies of like elements' compounds, so a missing competing phase is likelier than usual.", "The gap of a halide in r²SCAN is typically 25 to 35% too narrow, by our tests.", "With spin–orbit coupling a gap in r²SCAN is usually too narrow, so it needn't be nearer the real one than the gap without.", "r²SCAN can choose the wrong magnetic order, or give one to a crystal that really has none."], "caution": "The crystal's structure or ground state is in some doubt; see the notes after the results.", "structure": {"cell": {"a": 6.806, "c": 9.736}, "sites": [["Fr", "4d", 0, 0.5, 0.25], ["K", "2a", 0, 0, 0], ["Cm", "2b", 0, 0, 0.5], ["F", "4e", 0, 0, 0.2664], ["F", "8h", 0.2318, 0.3013, 0]], "relaxed_in": "r²SCAN", "starting_structure": "a guess, made by putting other elements into another crystal's structure, with its cell estimated from like compounds, by learned potentials and a fit to DFT's volumes"}, "values": {"refractive_index_at_long_wavelengths": 1.52, "electronic_permittivity": 2.32, "refractive_index_at_589_nm": 1.53, "birefringence_at_long_wavelengths": 0.0, "birefringence_at_589_nm": 0.0, "abbe_number": 81, "onset_of_direct_absorption_at_1_per_μm_eV": 7.72, "onset_above_band_gap_eV": 2.07, "onset_of_direct_absorption_at_10_per_μm_eV": 7.84, "direct_absorption_at_589_nm_per_μm": 0, "efficiency_of_an_ideal_solar_cell_0.5_μm_thick_by_direct_absorption_percent": 0.0}, "ground_state": {"method": "r²SCAN", "program": "dft", "energy_above_hull_meV_per_atom": 0, "magnetic_order": "ferromagnetic", "kind_of_order_is_decided_in_this_method": false}, "notes_on_the_results": {"notes": ["Every transition is moved up by 1.62 eV, which makes the least direct gap 5.65 eV, as in HSE06. That is also its band gap.", "The transition across r²SCAN's least direct gap, at Γ, is weak: its Kane energy 2|p|²/m is 0.28 eV, as a mean over polarisations (0.27 across c and 0.29 along c). That is summed over the 3 transitions within about 0.03 eV of the lowest. The first transition at that point whose mean Kane energy is 1 eV or more lies 2.62 eV higher.", "Direct absorption that is under 1 per μm, but can still matter in a thick piece, begins at the least direct gap of 5.65 eV.", "The polarisations' onsets lie close together: their spread, from where one reaches 1 per μm to where all do, is 0.05 eV.", "Up to 13 eV, the mean ε₂, smoothed by 0.1 eV, has peaks of 0.66 at 8.0 eV, 1.0 at 8.4 eV, 0.79 at 9.6 eV and 2.7 at 11.9 eV.", "The remaining notes are on the crystal's structure and ground state.", "The crystal's relaxation began in space group P-1 with 10 atoms in the primitive cell, and ended within 0.03 Å of the higher symmetry of space group I4/m.", "The magnetic order is undecided, since the lowest states are too close to rank with confidence.", "The gap depends on the order: in r²SCAN and on the same k-points, another state, with opposed spins and no net moment, has a gap that is 0.06 eV wider."]}, "run_times": {"this_property": ["HSE06 single point with band energies (10 atoms, 3×3×3 k-mesh, bands at 7 k-points, spin-polarised): 5.2 min on 16 vCPUs (Intel Xeon).", "r²SCAN single point with independent-particle optics, 2 runs (10 atoms, 192 k-points, spin-polarised): 32 s (1 k-point for the optics, 35 empty bands) and 4.9 min (55 empty bands, k·p interpolation between the k-points) on 16 vCPUs (AMD EPYC).", "Together these used 2.8 vCPU-hours."]}}